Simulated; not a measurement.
{"formula": "La2PdSb2", "space_group": "P6_3mc", "property": "orbital make-up of the electronic states", "method": {"name": "r²SCAN+rVV10, with Löwdin's projections of the states", "program": "our DFT code", "known_error": "In our tests on 61 crystals, our DFT code and VASP agreed within 0.05 eV on a centre and 1 point on a share nine times in ten, but another choice of orbitals often changes a share by 10 to 60% of itself, and typically moves a centre by 0.1 eV, or by 0.3 for an early metal's d and 0.7 for a metal's p."}, "notes": ["Our DFT code projects the states on free atoms' orbitals, made orthogonal by Löwdin's method, and our own script averages over energy, so counts and shares are approximate.", "A shell's centre is the mean energy of the middle 80% of its filled states, over all its element's atoms, and its marks are the means around their 10% and 90% points. Its count includes its share of the bonds, so a formally empty shell has one too.", "Energies are from the Fermi level, and states are counted down to −12 eV, or −17 for La 5d, Sb 5s and Sb 5p. A shell may have gaps between its marks, so its centre is a mean and needn't be a level. Weight in a distant band can pull a mark far out, and the centre too.", "Densities of states are of both spins, and are converged to about 5%, except beside narrow peaks and in dips. Those at the Fermi level are averaged over about 0.1 eV, so beside a steep edge they take in its tail.", "The rest of the states lies in shells that aren't named, such as most elements' outer s, or in no orbital, as between the atoms. Most metals' empty p shells aren't projected on, so their neighbours' counts and shares take in part of that weight.", "The d shell of La is wide enough to take in part of the neighbours' states, so its weight in the filled states and at the Fermi level can be too high.", "The f shell of La is empty in the free atom, so its count is mixed in from other states, and its weight in the filled states and at the Fermi level depends much on the projection.", "These states are calculated without spin–orbit coupling, which would split Sb 5p."], "caution": "The crystal's structure or ground state is in some doubt; see the notes after the results.", "structure": {"cell": {"a": 4.62, "c": 15.713}, "sites": [["La", "2b", "1/3", "2/3", 0], ["La", "2b", "1/3", "2/3", 0.2598], ["Pd", "2a", 0, 0, 0.1252], ["Sb", "2a", 0, 0, 0.3805], ["Sb", "2b", "1/3", "2/3", 0.632]], "relaxed_in": "r²SCAN+rVV10", "starting_structure": "a calculated one, made by putting other elements into a structure from the Materials Project or the Crystallography Open Database and relaxing it with the learned potential PET-OMat"}, "values": {"filled_shells": {"La 5d": {"electrons_per_atom": 2.0, "centre_eV": -2.53, "lower_mark_eV": null, "upper_mark_eV": -1.0}, "La 4f": {"electrons_per_atom": 0.2, "centre_eV": -1.72, "lower_mark_eV": -4.5, "upper_mark_eV": -0.7}, "Pd 4d": {"electrons_per_atom": 9.4, "centre_eV": -3.15, "lower_mark_eV": -4.4, "upper_mark_eV": -1.6}, "Sb 5s": {"electrons_per_atom": 1.5, "centre_eV": -9.25, "lower_mark_eV": -10.0, "upper_mark_eV": -7.5}, "Sb 5p": {"electrons_per_atom": 3.7, "centre_eV": -2.33, "lower_mark_eV": -4.4, "upper_mark_eV": -1.1}}, "states_at_the_fermi_level_per_eV_per_atom": 0.11, "mean_states_per_eV_per_atom_in_ranges_from_the_fermi_level": {"−1.5 to 0 eV": 0.55, "−0.3 to 0 eV": 0.062, "0 to 0.3 eV": 0.33, "0 to 1.5 eV": 0.56}, "shares_at_the_fermi_level_percent": {"La 5d": 70, "Sb 5p": 11, "Pd 4d": 8, "La 4f": 4, "the rest": 6}, "states_at_the_fermi_level_per_eV_per_atom_of_its_element": {"La 5d": 0.2, "La 4f": 0.012, "Pd 4d": 0.042, "Sb 5s": 0.001, "Sb 5p": 0.031}}, "ground_state": {"method": "r²SCAN+rVV10", "program": "our DFT code", "energy_above_hull_meV_per_atom": 1, "magnetic_order": "none"}, "notes_on_the_results": {"notes": ["Part of La 5d lies far down, among the s bands, which pull its lower mark down to −7.4 eV, so that isn't given as a value.", "Within 1.5 eV of the Fermi level the density of states, per eV and atom and averaged over about 0.1 eV, is highest (1.60) at −1.10 eV. It stays above half of that from −2.18 to −0.98 eV, which reaches beyond those 1.5 eV. Within 1.5 eV of the Fermi level it is lowest (0.055) at −0.15 eV.", "The remaining notes are on the crystal's structure and ground state.", "The ground state's bands, in r²SCAN+rVV10, touch or overlap only slightly, and that functional can close a real gap."]}, "run_times": {"this_property": ["Our DFT code, r²SCAN+rVV10 single point with density of states (10 atoms, 243 k-points, 1,280-point k-mesh for the density of states): 30 s on 16 vCPUs (AMD EPYC)."]}}